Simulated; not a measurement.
{"material": "Ni₂Ga₃ on InAlAs₂(001)", "family": "metallic compounds on III–V and II–VI semiconductors", "design": {"semiconductor": "InAlAs2", "face": "(001)", "contact": "Ni2Ga3"}, "name": "Ni₂Ga₃ on InAlAs₂(001)", "semiconductor": "InAlAs2", "semiconductor_face": "(001)", "contact": "Ni2Ga3", "contact_structure": "relaxed from COD 7221118", "contact_space_group": "P-3m1", "spin": "none, so any magnetic order is left out", "terminating_element": null, "segregated_element": null, "method": "Periodic cells of alternating semiconductor and contact, each with two interfaces and its own orientation of the contact, which takes the strain. The learned potential PET-MAD chose each cell's endings and arrangement. Our DFT code then relaxed all but the semiconductor's middle in r²SCAN (PAW, 480 eV). A barrier joins r²SCAN's Fermi level to the bulk's HSE06 band edges through the electrostatic potential in that middle, with spin–orbit coupling in the valence edge. It and the interface energy are means of the cell's two interfaces. The interface energy is against the bulk semiconductor and the strained contact, whose strain energy is the learned potential's, at the chemical potentials given, which are in the middle of any range that is left free, and against the pure element for any added atoms. That with no reservoir has each cell at the potentials that favour it least, of those that the two crystals allow with the difference between the two mixed elements held as given. A relaxation has settled once its forces are under 0.12 eV/Å and the next step promises under 0.03 eV, or once they are under 0.35 eV/Å and two steps have gained under 0.03 eV.", "check_against_measurements": {"summary": "This method failed its comparison with measurements on such contacts. Against 47 published barriers of cleanly laid contacts on III–V crystals, nearly all pure metals and two on an antimony-covered face, it was 0.30 eV off (root mean square), and 0.19 eV too low on average. The difference between two contacts on one crystal was 0.22 eV off, which is worse than the 0.17 eV of predicting none, though the difference between two semiconductors under one metal did beat that. These compounds, the ordered alloys and interface energies are unchecked. So these values are this method's, and aren't known to be a real contact's.", "properties": {}}, "notes": ["arsenic's chemical potential is against its layers as r²SCAN relaxed them, which lie much further apart than in grey arsenic", "every interface is clean and at 0 K; the search lets the outer 3 to 4 Å of each crystal mix, which for a reactive metal can take up most or all of the contact, as that may be only 11 Å thick", "the search is short and can miss the lowest arrangement, and the barriers have no image lowering or band bending", "the k-mesh is shifted to leave out the zone's centre, so states at a band's very edge aren't sampled; a negative barrier means that the Fermi level lies in the band, and its size is rough", "VASP supplied the band edges' small steps from the k-mesh to the true extrema, and the spin–orbit shift", "the two mixed elements' chemical potentials differ as the energies of formation of InAs and AlAs do, or as nearly as the contact allows", "InAlAs₂ is an ordered crystal, which stands for the alloy with equal parts"], "caution": "Some of these results are doubtful; see the notes after them.", "electron_barrier_eV": 0.6, "hole_barrier_eV": 0.76, "hse06_band_gap_eV": 1.36, "interface_energy_J_per_m2": 1.3, "interface_energy_with_no_reservoir_J_per_m2": 1.66, "values_are": "means over the cells", "cells_without_a_result": 0, "barrier_standard_error_eV": 0.12, "barrier_standard_error_is": "from these cells' scatter", "chemical_potentials_against_the_elements_eV": {"In": -0.37, "Al": -0.85, "As": -0.37, "Ni": -0.53, "Ga": -0.35}, "cells": [{"contact_face": "(01-11)", "contact_strains_percent": [-1.6, -2.6], "area_angstrom2": 69.1, "formula": "Al16As33Ga45In21Ni30", "electron_barrier_eV": 0.72, "hole_barrier_eV": 0.64, "interface_energy_J_per_m2": 1.15, "rough_electron_barriers_at_the_semiconductors_upper_and_lower_faces_from_the_field_in_its_middle_eV": [0.63, 0.81], "k_mesh": [4, 4, 1], "largest_force_eV_per_angstrom": 0.023, "relaxation_settled": true, "thickest_mixed_layer_angstrom": 0.0, "contact_atoms": 75, "contact_atoms_over_3.6_angstrom_from_the_semiconductors": 52, "structure_from_the_learned_potential": {"lattice_angstrom": [[8.311, 0.0, 0.0], [0.0, 8.311, 0.0], [0.908, 0.682, 40.719]], "species": ["Ni", "Ni", "Ni", "Ga", "Ga", "Ga", "Ga", "Ga", "Ga", "Ni", "Ni", "Ni", "Ga", "Ga", "Ga", "Ni", "Ni", "Ga", "Ni", "Ga", "Ga", "As", "In", "In", "In", "In", "As", "As", "As", "As", "Al", "Al", "Al", "Al", "As", "As", "As", "As", "In", "In", "In", "In", "As", "As", "As", "As", "Al", "Al", "Al", "Al", "As", "As", "As", "As", "In", "In", "In", "In", "As", "As", "As", "As", "Al", "Al", "Al", "Al", "As", "As", "As", "As", "In", "In", "In", "In", "As", "As", "As", "As", "Al", "Al", "Al", "Al", "As", "As", "As", "As", "In", "In", "In", "In", "In", "Ga", "Ga", "Ni", "Ga", "Ni", "Ni", "Ga", "Ga", "Ga", "Ni", "Ni", "Ni", "Ga", "Ga", "Ga", "Ga", "Ga", "Ga", "Ni", "Ni", "Ni", "Ga", "Ga", "Ga", "Ni", "Ni", "Ni", "Ga", "Ga", "Ga", "Ga", "Ga", "Ga", "Ni", "Ni", "Ni", "Ga", "Ga", "Ga", "Ni", "Ni", "Ni", "Ga", "Ga", "Ga", "Ga", "Ga", "Ga", "Ni", "Ni", "Ni", "Ga", "Ga", "Ga"], "cartesian_positions_angstrom": [[6.396, 1.584, -15.33], [0.837, 7.107, -15.318], [3.624, 4.359, -15.31], [3.269, 6.771, -15.021], [0.549, 1.262, -14.989], [6.06, 4.039, -14.946], [4.972, 0.203, -13.969], [2.236, 2.964, -13.91], [7.782, 5.699, -13.874], [7.472, 8.197, -13.616], [4.684, 2.64, -13.563], [1.926, 5.41, -13.474], [6.933, 2.154, -12.988], [1.381, 7.636, -12.944], [4.164, 4.814, -12.87], [3.608, 7.109, -12.545], [0.907, 1.554, -12.442], [5.971, 6.812, -12.334], [6.439, 4.364, -12.237], [3.282, 1.162, -12.247], [0.523, 3.965, -12.126], [7.561, 0.269, -11.232], [2.205, 5.748, -10.54], [6.149, 2.529, -10.243], [1.842, 2.535, -10.111], [6.415, 5.624, -9.94], [4.149, 6.144, -8.693], [4.063, 2.087, -8.687], [0.251, 6.244, -8.631], [8.174, 2.188, -8.456], [-0.001, 0.02, -7.282], [0.057, 4.242, -7.162], [4.132, 8.268, -7.345], [4.153, 4.139, -7.246], [6.206, -0.016, -5.95], [6.236, 4.174, -5.898], [2.084, 0.002, -5.93], [2.125, 4.152, -5.856], [6.233, 6.233, -4.298], [6.233, 2.078, -4.298], [2.078, 6.233, -4.298], [2.078, 2.078, -4.298], [0.0, 6.233, -2.695], [0.0, 2.078, -2.695], [4.156, 6.233, -2.695], [4.156, 2.078, -2.695], [0.0, 0.0, -1.348], [0.0, 4.156, -1.348], [4.156, 8.311, -1.348], [4.156, 4.156, -1.348], [6.233, 0.0, 0.0], [6.233, 4.156, 0.0], [2.078, 0.0, 0.0], [2.078, 4.156, 0.0], [6.233, 6.233, 1.603], [6.233, 2.078, 1.603], [2.078, 6.233, 1.603], [2.078, 2.078, 1.603], [0.0, 6.233, 3.206], [0.0, 2.078, 3.206], [4.156, 6.233, 3.206], [4.156, 2.078, 3.206], [0.0, 0.0, 4.554], [0.0, 4.156, 4.554], [4.156, 8.311, 4.554], [4.156, 4.156, 4.554], [6.226, 0.003, 5.887], [6.226, 4.164, 5.907], [2.083, -0.035, 5.912], [2.088, 4.161, 5.917], [6.204, 2.073, 7.488], [2.099, 2.058, 7.483], [6.22, 6.255, 7.497], [2.086, 6.219, 7.562], [8.309, 2.049, 9.044], [8.274, 6.229, 9.124], [4.152, 2.046, 9.138], [4.193, 6.258, 9.181], [8.224, 4.096, 10.393], [0.007, 0.023, 10.438], [4.157, 4.135, 10.465], [4.211, 0.017, 10.58], [2.003, 4.275, 11.683], [2.058, 0.084, 11.864], [6.203, 3.855, 11.897], [6.341, 0.004, 11.912], [6.855, 6.061, 13.166], [1.714, 2.266, 13.346], [1.564, 6.346, 13.451], [6.846, 1.882, 13.8], [4.081, 4.883, 14.145], [0.308, 3.559, 15.366], [3.125, 0.794, 15.476], [8.241, 5.962, 15.482], [5.84, 6.445, 15.614], [2.719, 3.149, 15.653], [5.486, 0.484, 15.788], [7.773, 8.224, 16.124], [4.96, 2.716, 16.142], [2.128, 5.429, 16.21], [7.182, 2.148, 16.731], [1.651, 7.693, 16.774], [4.406, 4.904, 16.846], [6.881, 4.59, 17.101], [1.306, 1.825, 17.136], [4.075, 7.383, 17.174], [0.243, 6.306, 18.156], [3.025, 3.5, 18.192], [5.813, 0.784, 18.24], [2.693, 5.971, 18.548], [5.488, 3.209, 18.548], [8.236, 0.434, 18.544], [2.177, 8.231, 19.101], [4.949, 5.453, 19.133], [7.744, 2.7, 19.071], [1.677, 2.179, 19.668], [4.442, 7.724, 19.667], [7.231, 4.954, 19.639], [1.361, 4.637, 19.995], [4.132, 1.872, 20.008], [6.903, 7.399, 19.993], [3.052, 6.332, 21.076], [5.839, 3.562, 21.067], [0.281, 0.79, 21.069], [2.74, 0.476, 21.411], [5.524, 6.019, 21.414], [8.287, 3.249, 21.399], [2.229, 2.736, 21.972], [5.0, 8.277, 21.968], [7.776, 5.501, 21.971], [1.718, 4.992, 22.543], [4.488, 2.224, 22.529], [7.258, 7.754, 22.531], [1.399, 7.439, 22.878], [4.172, 4.684, 22.873], [6.946, 1.908, 22.867], [3.091, 0.829, 23.934], [5.873, 6.371, 23.946], [0.325, 3.603, 23.94], [2.787, 3.291, 24.272], [5.545, 0.522, 24.265], [8.326, 6.041, 24.3], [2.262, 5.529, 24.891], [5.044, 2.789, 24.839], [7.806, -0.002, 24.829]]}, "structure_relaxed_in_r2scan": {"lattice_angstrom": [[8.311, 0.0, 0.0], [0.0, 8.311, 0.0], [0.91, 0.666, 40.727]], "species": ["Ni", "Ni", "Ni", "Ga", "Ga", "Ga", "Ga", "Ga", "Ga", "Ni", "Ni", "Ni", "Ga", "Ga", "Ga", "Ni", "Ni", "Ga", "Ni", "Ga", "Ga", "As", "In", "In", "In", "In", "As", "As", "As", "As", "Al", "Al", "Al", "Al", "As", "As", "As", "As", "In", "In", "In", "In", "As", "As", "As", "As", "Al", "Al", "Al", "Al", "As", "As", "As", "As", "In", "In", "In", "In", "As", "As", "As", "As", "Al", "Al", "Al", "Al", "As", "As", "As", "As", "In", "In", "In", "In", "As", "As", "As", "As", "Al", "Al", "Al", "Al", "As", "As", "As", "As", "In", "In", "In", "In", "In", "Ga", "Ga", "Ni", "Ga", "Ni", "Ni", "Ga", "Ga", "Ga", "Ni", "Ni", "Ni", "Ga", "Ga", "Ga", "Ga", "Ga", "Ga", "Ni", "Ni", "Ni", "Ga", "Ga", "Ga", "Ni", "Ni", "Ni", "Ga", "Ga", "Ga", "Ga", "Ga", "Ga", "Ni", "Ni", "Ni", "Ga", "Ga", "Ga", "Ni", "Ni", "Ni", "Ga", "Ga", "Ga", "Ga", "Ga", "Ga", "Ni", "Ni", "Ni", "Ga", "Ga", "Ga"], "cartesian_positions_angstrom": [[6.384, 1.595, -15.343], [0.825, 7.108, -15.315], [3.618, 4.362, -15.298], [3.267, 6.783, -15.029], [0.549, 1.273, -14.989], [6.063, 4.047, -14.942], [4.985, 0.204, -13.97], [2.224, 2.979, -13.911], [7.775, 5.703, -13.873], [7.48, 8.205, -13.622], [4.673, 2.638, -13.578], [1.913, 5.414, -13.509], [6.923, 2.159, -12.99], [1.37, 7.628, -12.91], [4.168, 4.815, -12.869], [3.602, 7.098, -12.582], [0.901, 1.566, -12.472], [5.958, 6.798, -12.336], [6.435, 4.363, -12.234], [3.265, 1.158, -12.28], [0.51, 3.965, -12.138], [7.524, 0.226, -11.224], [2.206, 5.705, -10.551], [6.161, 2.536, -10.263], [1.839, 2.52, -10.134], [6.44, 5.643, -9.944], [4.155, 6.164, -8.704], [4.064, 2.1, -8.701], [0.28, 6.22, -8.61], [8.17, 2.172, -8.463], [-0.005, 0.008, -7.281], [0.062, 4.218, -7.158], [4.126, 8.283, -7.35], [4.149, 4.152, -7.26], [6.202, -0.015, -5.944], [6.234, 4.174, -5.894], [2.08, 0.005, -5.922], [2.129, 4.15, -5.846], [6.233, 6.233, -4.298], [6.233, 2.078, -4.298], [2.078, 6.233, -4.298], [2.078, 2.078, -4.298], [0.0, 6.233, -2.695], [0.0, 2.078, -2.695], [4.156, 6.233, -2.695], [4.156, 2.078, -2.695], [0.0, 0.0, -1.348], [0.0, 4.156, -1.348], [4.156, 8.311, -1.348], [4.156, 4.156, -1.348], [6.233, 0.0, 0.0], [6.233, 4.156, 0.0], [2.078, 0.0, 0.0], [2.078, 4.156, 0.0], [6.233, 6.233, 1.603], [6.233, 2.078, 1.603], [2.078, 6.233, 1.603], [2.078, 2.078, 1.603], [0.0, 6.233, 3.206], [0.0, 2.078, 3.206], [4.156, 6.233, 3.206], [4.156, 2.078, 3.206], [0.0, 0.0, 4.554], [0.0, 4.156, 4.554], [4.156, 8.311, 4.554], [4.156, 4.156, 4.554], [6.225, 0.002, 5.889], [6.226, 4.163, 5.914], [2.081, -0.037, 5.917], [2.086, 4.163, 5.921], [6.199, 2.069, 7.491], [2.099, 2.059, 7.483], [6.214, 6.257, 7.501], [2.081, 6.217, 7.571], [8.306, 2.046, 9.029], [8.264, 6.23, 9.128], [4.147, 2.051, 9.136], [4.186, 6.26, 9.179], [8.227, 4.086, 10.39], [-0.001, 0.031, 10.448], [4.153, 4.137, 10.473], [4.194, 0.02, 10.582], [1.995, 4.274, 11.672], [2.051, 0.087, 11.871], [6.206, 3.848, 11.904], [6.322, 0.02, 11.91], [6.844, 6.073, 13.169], [1.727, 2.269, 13.358], [1.561, 6.334, 13.452], [6.902, 1.884, 13.803], [4.09, 4.92, 14.169], [0.322, 3.568, 15.376], [3.143, 0.818, 15.499], [8.252, 5.963, 15.481], [5.866, 6.442, 15.623], [2.718, 3.16, 15.659], [5.51, 0.486, 15.811], [7.784, 8.215, 16.125], [4.971, 2.709, 16.131], [2.122, 5.417, 16.228], [7.195, 2.157, 16.75], [1.667, 7.691, 16.78], [4.421, 4.896, 16.857], [6.892, 4.59, 17.095], [1.31, 1.828, 17.125], [4.085, 7.366, 17.15], [0.243, 6.304, 18.151], [3.027, 3.488, 18.185], [5.815, 0.782, 18.243], [2.701, 5.973, 18.546], [5.5, 3.212, 18.546], [8.243, 0.441, 18.532], [2.178, 8.226, 19.094], [4.957, 5.452, 19.132], [7.746, 2.696, 19.077], [1.684, 2.172, 19.675], [4.439, 7.728, 19.662], [7.239, 4.953, 19.652], [1.366, 4.627, 19.982], [4.134, 1.872, 20.005], [6.902, 7.397, 19.979], [3.056, 6.322, 21.066], [5.843, 3.55, 21.063], [0.278, 0.789, 21.064], [2.74, 0.465, 21.402], [5.526, 6.002, 21.413], [8.282, 3.244, 21.402], [2.231, 2.727, 21.97], [5.002, 8.266, 21.965], [7.781, 5.497, 21.97], [1.722, 4.991, 22.541], [4.492, 2.224, 22.536], [7.27, 7.752, 22.531], [1.409, 7.436, 22.89], [4.173, 4.685, 22.886], [6.955, 1.904, 22.886], [3.09, 0.828, 23.945], [5.882, 6.371, 23.968], [0.331, 3.601, 23.957], [2.784, 3.276, 24.265], [5.532, 0.51, 24.258], [8.323, 6.033, 24.292], [2.268, 5.526, 24.879], [5.045, 2.782, 24.84], [7.805, -0.002, 24.831]]}}, {"contact_face": "(10-11)", "contact_strains_percent": [-1.6, -2.6], "area_angstrom2": 69.1, "formula": "Al16As31Ga45In19Ni24", "electron_barrier_eV": 0.48, "hole_barrier_eV": 0.88, "interface_energy_J_per_m2": 1.46, "rough_electron_barriers_at_the_semiconductors_upper_and_lower_faces_from_the_field_in_its_middle_eV": [0.65, 0.3], "k_mesh": [4, 4, 1], "largest_force_eV_per_angstrom": 0.035, "relaxation_settled": true, "thickest_mixed_layer_angstrom": 0.0, "contact_atoms": 69, "contact_atoms_over_3.6_angstrom_from_the_semiconductors": 50, "structure_from_the_learned_potential": {"lattice_angstrom": [[8.311, 0.0, 0.0], [0.0, 8.311, 0.0], [2.736, 2.725, 38.684]], "species": ["Ga", "Ga", "Ga", "Ga", "Ga", "Ga", "Ga", "Ga", "Ga", "Ni", "Ni", "Ni", "Ni", "Ni", "Ni", "Ga", "Ga", "Ga", "Ga", "Ga", "Ga", "Ga", "Ga", "Ga", "As", "As", "In", "As", "In", "In", "Al", "Al", "Al", "Al", "As", "As", "As", "As", "In", "In", "In", "In", "As", "As", "As", "As", "Al", "Al", "Al", "Al", "As", "As", "As", "As", "In", "In", "In", "In", "As", "As", "As", "As", "Al", "Al", "Al", "Al", "As", "As", "As", "As", "In", "In", "In", "In", "As", "As", "As", "As", "Al", "Al", "Al", "Al", "As", "As", "As", "As", "In", "In", "In", "In", "Ga", "Ga", "Ga", "Ga", "Ga", "Ga", "Ga", "Ga", "Ga", "Ni", "Ni", "Ni", "Ni", "Ni", "Ni", "Ga", "Ga", "Ga", "Ga", "Ga", "Ga", "Ga", "Ga", "Ga", "Ni", "Ni", "Ni", "Ni", "Ni", "Ni", "Ga", "Ga", "Ga", "Ga", "Ga", "Ga", "Ga", "Ga", "Ga", "Ni", "Ni", "Ni", "Ni", "Ni", "Ni"], "cartesian_positions_angstrom": [[7.185, 5.097, -14.34], [4.445, 7.882, -14.38], [1.661, 2.348, -14.374], [1.628, 7.862, -14.253], [4.376, 5.019, -14.216], [7.124, 2.294, -14.206], [7.093, 7.751, -14.177], [1.529, 5.011, -14.195], [4.327, 2.237, -14.122], [3.104, 6.566, -12.858], [8.638, 1.021, -12.819], [5.744, 6.344, -12.796], [8.455, 3.672, -12.764], [5.848, 3.732, -12.616], [2.989, 0.888, -12.7], [7.173, 7.895, -11.49], [1.645, 5.136, -11.52], [7.278, 5.17, -11.322], [1.52, 7.739, -11.388], [4.61, 7.962, -11.542], [4.252, 5.063, -11.281], [4.551, 2.25, -11.21], [7.251, 2.227, -11.182], [1.857, 2.607, -11.61], [4.353, 6.107, -8.715], [7.968, 2.229, -8.714], [1.629, 6.216, -8.912], [4.418, 2.024, -8.645], [7.044, 6.444, -8.967], [2.016, 1.139, -9.253], [-0.179, 0.13, -7.34], [0.059, 4.229, -7.346], [4.212, 8.24, -7.3], [4.241, 4.087, -7.257], [6.191, -0.005, -5.847], [6.313, 4.173, -5.911], [2.02, 0.004, -6.011], [2.125, 4.142, -5.939], [6.233, 6.233, -4.298], [6.233, 2.078, -4.298], [2.078, 6.233, -4.298], [2.078, 2.078, -4.298], [0.0, 6.233, -2.695], [0.0, 2.078, -2.695], [4.156, 6.233, -2.695], [4.156, 2.078, -2.695], [0.0, 0.0, -1.348], [0.0, 4.156, -1.348], [4.156, 8.311, -1.348], [4.156, 4.156, -1.348], [6.233, 0.0, 0.0], [6.233, 4.156, 0.0], [2.078, 0.0, 0.0], [2.078, 4.156, 0.0], [6.233, 6.233, 1.603], [6.233, 2.078, 1.603], [2.078, 6.233, 1.603], [2.078, 2.078, 1.603], [0.0, 6.233, 3.206], [0.0, 2.078, 3.206], [4.156, 6.233, 3.206], [4.156, 2.078, 3.206], [0.0, 0.0, 4.554], [0.0, 4.156, 4.554], [4.156, 8.311, 4.554], [4.156, 4.156, 4.554], [6.241, -0.004, 5.902], [6.242, 4.141, 5.901], [2.07, 0.009, 5.906], [2.068, 4.14, 5.906], [2.052, 6.231, 7.486], [6.256, 6.224, 7.493], [6.247, 2.068, 7.514], [2.052, 2.075, 7.536], [4.153, 6.226, 9.045], [4.162, 2.076, 9.103], [8.314, 6.225, 9.141], [8.293, 2.057, 9.187], [4.154, 8.279, 10.394], [4.172, 4.179, 10.41], [8.309, 4.16, 10.517], [8.29, 8.274, 10.542], [2.129, 4.14, 11.8], [2.131, 8.244, 11.806], [6.197, 4.233, 11.837], [6.15, 8.248, 11.853], [5.832, 2.098, 13.303], [2.499, 2.029, 13.349], [2.374, 6.186, 13.478], [5.779, 6.224, 13.589], [4.195, 2.088, 15.631], [7.115, 2.212, 15.644], [4.274, 5.061, 15.736], [1.546, 7.701, 15.757], [1.396, 4.886, 15.788], [6.938, 7.538, 15.811], [1.42, 2.155, 15.84], [7.1, 4.856, 15.954], [4.128, 7.75, 16.014], [2.946, 3.582, 17.109], [5.689, 0.834, 17.137], [0.014, 0.692, 17.18], [5.556, 3.471, 17.197], [0.166, 6.376, 17.272], [2.819, 6.233, 17.372], [1.57, 2.225, 18.551], [7.09, 5.016, 18.626], [7.049, 2.189, 18.605], [4.361, 7.78, 18.659], [1.512, 7.74, 18.679], [4.284, 4.922, 18.684], [4.217, 2.112, 18.734], [6.98, 7.672, 18.768], [1.449, 4.86, 18.771], [0.193, 0.884, 20.033], [2.97, 6.404, 20.073], [5.744, 3.626, 20.044], [5.618, 6.28, 20.213], [0.069, 3.498, 20.173], [2.839, 0.758, 20.191], [7.149, 7.821, 21.474], [1.6, 5.04, 21.476], [4.369, 2.272, 21.46], [4.305, 7.752, 21.565], [7.076, 4.96, 21.566], [1.533, 2.216, 21.559], [1.47, 7.683, 21.643], [4.238, 4.906, 21.64], [7.008, 2.14, 21.63], [3.003, 0.915, 22.922], [5.785, 6.446, 22.924], [0.241, 3.684, 22.935], [0.101, 6.309, 23.074], [2.872, 3.553, 23.08], [5.654, 0.781, 23.07]]}, "structure_relaxed_in_r2scan": {"lattice_angstrom": [[8.311, 0.0, 0.0], [0.0, 8.311, 0.0], [2.731, 2.714, 38.683]], "species": ["Ga", "Ga", "Ga", "Ga", "Ga", "Ga", "Ga", "Ga", "Ga", "Ni", "Ni", "Ni", "Ni", "Ni", "Ni", "Ga", "Ga", "Ga", "Ga", "Ga", "Ga", "Ga", "Ga", "Ga", "As", "As", "In", "As", "In", "In", "Al", "Al", "Al", "Al", "As", "As", "As", "As", "In", "In", "In", "In", "As", "As", "As", "As", "Al", "Al", "Al", "Al", "As", "As", "As", "As", "In", "In", "In", "In", "As", "As", "As", "As", "Al", "Al", "Al", "Al", "As", "As", "As", "As", "In", "In", "In", "In", "As", "As", "As", "As", "Al", "Al", "Al", "Al", "As", "As", "As", "As", "In", "In", "In", "In", "Ga", "Ga", "Ga", "Ga", "Ga", "Ga", "Ga", "Ga", "Ga", "Ni", "Ni", "Ni", "Ni", "Ni", "Ni", "Ga", "Ga", "Ga", "Ga", "Ga", "Ga", "Ga", "Ga", "Ga", "Ni", "Ni", "Ni", "Ni", "Ni", "Ni", "Ga", "Ga", "Ga", "Ga", "Ga", "Ga", "Ga", "Ga", "Ga", "Ni", "Ni", "Ni", "Ni", "Ni", "Ni"], "cartesian_positions_angstrom": [[7.204, 5.109, -14.317], [4.451, 7.892, -14.364], [1.675, 2.358, -14.35], [1.637, 7.863, -14.236], [4.379, 5.04, -14.214], [7.143, 2.304, -14.201], [7.095, 7.756, -14.183], [1.542, 5.012, -14.196], [4.327, 2.246, -14.132], [3.105, 6.573, -12.842], [8.64, 1.007, -12.813], [5.738, 6.362, -12.778], [8.473, 3.672, -12.738], [5.844, 3.736, -12.636], [3.007, 0.904, -12.686], [7.156, 7.909, -11.511], [1.655, 5.136, -11.53], [7.279, 5.168, -11.311], [1.514, 7.748, -11.387], [4.609, 7.966, -11.473], [4.236, 5.02, -11.3], [4.546, 2.269, -11.207], [7.216, 2.201, -11.217], [1.897, 2.64, -11.582], [4.345, 6.125, -8.693], [7.934, 2.187, -8.727], [1.63, 6.182, -8.946], [4.426, 2.026, -8.605], [7.03, 6.443, -8.963], [2.019, 1.158, -9.272], [-0.21, 0.119, -7.357], [0.07, 4.185, -7.394], [4.206, 8.24, -7.287], [4.233, 4.098, -7.248], [6.182, 0.0, -5.824], [6.329, 4.177, -5.92], [1.999, -0.006, -6.01], [2.109, 4.144, -5.929], [6.233, 6.233, -4.298], [6.233, 2.078, -4.298], [2.078, 6.233, -4.298], [2.078, 2.078, -4.298], [0.0, 6.233, -2.695], [0.0, 2.078, -2.695], [4.156, 6.233, -2.695], [4.156, 2.078, -2.695], [0.0, 0.0, -1.348], [0.0, 4.156, -1.348], [4.156, 8.311, -1.348], [4.156, 4.156, -1.348], [6.233, 0.0, 0.0], [6.233, 4.156, 0.0], [2.078, 0.0, 0.0], [2.078, 4.156, 0.0], [6.233, 6.233, 1.603], [6.233, 2.078, 1.603], [2.078, 6.233, 1.603], [2.078, 2.078, 1.603], [0.0, 6.233, 3.206], [0.0, 2.078, 3.206], [4.156, 6.233, 3.206], [4.156, 2.078, 3.206], [0.0, 0.0, 4.554], [0.0, 4.156, 4.554], [4.156, 8.311, 4.554], [4.156, 4.156, 4.554], [6.24, -0.01, 5.898], [6.241, 4.142, 5.901], [2.071, 0.007, 5.907], [2.069, 4.136, 5.912], [2.056, 6.23, 7.495], [6.256, 6.221, 7.501], [6.246, 2.062, 7.508], [2.057, 2.067, 7.548], [4.155, 6.215, 9.043], [4.172, 2.063, 9.095], [8.315, 6.215, 9.135], [8.284, 2.043, 9.17], [4.158, 8.268, 10.408], [4.173, 4.164, 10.417], [8.313, 4.142, 10.513], [8.289, 8.264, 10.541], [2.127, 4.124, 11.786], [2.125, 8.237, 11.796], [6.204, 4.225, 11.83], [6.157, 8.226, 11.875], [5.872, 2.093, 13.32], [2.502, 2.019, 13.354], [2.339, 6.173, 13.478], [5.767, 6.193, 13.619], [4.204, 2.11, 15.608], [7.127, 2.241, 15.652], [4.248, 5.059, 15.718], [1.609, 7.738, 15.787], [1.401, 4.923, 15.764], [6.899, 7.532, 15.858], [1.397, 2.207, 15.805], [7.151, 4.848, 15.942], [4.117, 7.788, 16.005], [2.942, 3.602, 17.118], [5.681, 0.85, 17.149], [0.035, 0.702, 17.171], [5.567, 3.508, 17.189], [0.177, 6.401, 17.279], [2.84, 6.245, 17.416], [1.569, 2.225, 18.54], [7.095, 5.035, 18.632], [7.062, 2.202, 18.583], [4.363, 7.793, 18.665], [1.521, 7.758, 18.689], [4.293, 4.923, 18.69], [4.212, 2.124, 18.717], [6.985, 7.692, 18.77], [1.445, 4.857, 18.759], [0.189, 0.882, 20.041], [2.967, 6.399, 20.079], [5.74, 3.62, 20.04], [5.62, 6.289, 20.213], [0.067, 3.505, 20.16], [2.846, 0.771, 20.196], [7.153, 7.822, 21.489], [1.604, 5.036, 21.486], [4.373, 2.277, 21.468], [4.3, 7.75, 21.575], [7.083, 4.97, 21.563], [1.533, 2.22, 21.562], [1.471, 7.684, 21.645], [4.238, 4.908, 21.645], [7.01, 2.143, 21.62], [3.004, 0.914, 22.929], [5.784, 6.445, 22.925], [0.231, 3.687, 22.932], [0.112, 6.313, 23.102], [2.884, 3.551, 23.1], [5.66, 0.781, 23.077]]}}], "notes_on_the_results": {"notes": ["the search could add or remove atoms at the chemical potentials given, as if from a reservoir, and the interface energy includes what that gained; had the two crystals been their only source, with pure elements left over or the alloy's proportions shifted, the same cells would give 1.66 J/m², or less if those elements reacted in turn", "along (001) this ordered alloy is a stack of pure planes, and the search tried only three of each face's four endings, so which parent compound's layer meets the contact, and a surplus of up to a plane, may come from that limit or from only a slight preference"]}, "run_times": ["structure search with the learned potential PET-MAD, 2 runs (135 to 145 atoms): 686 to 857 s each on 16 vCPUs (AMD EPYC).", "r²SCAN relaxation in our DFT code, 2 runs (135 to 145 atoms): 200 to 215 s each on 16 vCPUs (AMD EPYC, Intel Xeon).", "r²SCAN single point in our DFT code (145 atoms): 408 s on 60 vCPUs (Intel Xeon).", "r²SCAN single point in our DFT code (135 atoms): 388 s on 16 vCPUs (AMD EPYC)."]}